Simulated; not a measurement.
{"fragment": "RhCl(PF3)", "formula": "RhPClF3", "face": "MnP-type RhSi(011)", "about": "Part of a network of reactions for the thermal atomic layer deposition of RhSi on itself. The slab was cut from the crystal at rev-vdW-DF2's lattice (a = 5.570, b = 3.107, c = 6.393 Å), and is 7.0 Å thick, with its lowest 50% of atoms held and Si outermost. In rev-vdW-DF2 it had the lowest surface energy of 38 endings of 9 low-index faces that aren't polar, each in its smallest cell, at chemical potentials midway between those of the film's equilibria with its two neighbouring solids. In rev-vdW-DF2's tests of this slab with Cl, CO and an adatom, a finer k-mesh than the energies' moved an energy of adsorption by up to 0.02 eV (1.2%), and more held layers by 0.05 eV (3.8%), where the percentages are of those energies' mean size. The film is taken to be this form of the crystal, though it may grow in another, or be amorphous.", "method": "Plane-wave PAW DFT. rev-vdW-DF2 made the structures and vibrations, from starts that learned potentials proposed, and r²SCAN+rVV10, optB88-vdW and RPBE are single points on those structures. optB88-vdW is close kin to rev-vdW-DF2, so their agreement shows little, and RPBE has no dispersion, so it binds large fragments too weakly. A star marks what is adsorbed. Each fragment is alone in its cell on a clean face, where a film that grows is crowded and rough. Energies are electronic, with no zero-point energy unless they say so. The slab is Rh48Si48, with its lowest 48 atoms held, in a cell of 1.58 nm² by 25 Å, with a dipole correction. Its k-mesh is 2×2 shifted for structures and 2×2 shifted for energies, which are extrapolated from a Gaussian smearing of 0.2 eV. Each energy had a search for lower electronic states. rev-vdW-DF2's also tested for a magnet, and the other methods have spin only where it found one. Free molecules and solids were relaxed in rev-vdW-DF2 too, in cells and meshes of their own, and each method has one cutoff for them and the slab. Atoms count as bonded within 1.22 times the sum of their covalent radii plus 0.1 Å, and hollows of different stacking aren't told apart. Wavenumbers are with the slab held still, so by the reduced mass the stretch of a bond to one of its atoms is too low, by up to about half where that atom is much the lighter.", "search": "The learned potential PET-MAD relaxed 112 starts, which were made by docking it at random sites. It then tried 96 changes to the lowest. Another learned potential relaxed 144 more starts. DFT relaxed 5 of the proposed structures.", "known_errors": ["Against 9 binding energies of H, O and small molecules on Ru, Rh and Ir, derived from measurements, the mean absolute error was 0.33 eV (29% of the mean size) in rev-vdW-DF2, 0.49 (43%) in r²SCAN+rVV10, 0.33 (29%) in optB88-vdW and 0.29 (25%) in RPBE. In rev-vdW-DF2, all of them were too strong. RPBE's error is mostly that of NH₃ and two alkanes, which it binds too weakly or not at all. In rev-vdW-DF2, 7 differences between them of over 0.2 eV (0.61 on average) were 25% off, and 100% had the right sign. So rev-vdW-DF2 missed our pass mark (0.2 eV and 25%, with differences under 50% off and 85% right in sign). Trends between faces are barely tested. No measured case had a halogen, a precursor or a large ligand, or was on Mo or a compound.", "In all 26 whole reactions that were checked against tabulated enthalpies (of metal halides, carbonyls and RuO₄), all four methods put the way from the gaseous precursor to the film too far uphill, by a mean 1.6 to 1.9 eV a molecule (47% to 57% of the mean size). Their spread doesn't show this error, and how it's shared among the steps is unknown.", "A random 75 early fragments were searched again, about three times as hard and from another seed. In rev-vdW-DF2 that found a state over 0.1 eV lower (3% of a mean formation energy) in 6 of them, by at most 0.8 eV. The larger ones among them had had about 50 to 65 starts on PET-MAD, where later ones have 112."], "first_starts_that_became_something_else_on_PET-MAD": {"Rh(PF2)Cl* + F*": 23, "Rh(PF3)* + Cl*": 8, "Rh(PF)Cl* + 2 F*": 3, "Rh(PF2)* + Cl* + F*": 2, "others": 1}, "formation_energy_eV": {"reaction": "Rh(solid) + HCl(g) + 3 HF(g) + PH3(g) → RhCl(PF3)* + 3.5 H2(g)", "rev-vdW-DF2": -3.79, "r²SCAN+rVV10": -4.19, "optB88-vdW": -4.02, "RPBE": -2.55, "range": "1.64 eV, 45% of their mean size (0.40 eV without RPBE)", "signs": "agree"}, "in_rev-vdW-DF2": {"bonded": "Rh to 4 Rh and 2 Si; Cl to 1 Rh", "bonds_to_the_slab_Å": {"Rh1–Si(s)": [2.27, 2.48], "Rh1–Rh(s)": [2.68, 2.83, 2.96, 2.98], "Cl2–Rh(s)": [2.67]}, "own_bonds_Å": {"Rh1–Cl2": 2.37, "Rh1–P4": 2.17, "F3–P4": 1.58, "P4–F5": 1.58, "P4–F6": 1.58}, "bader_charge_e": -0.77, "bader_charges_e": {"Rh1": -0.33, "Cl2": -0.46, "F3": -0.81, "P4": 2.42, "F5": -0.79, "F6": -0.8}, "work_function_eV": {"clean": 4.84, "with_it": 5.22}, "d_band_centre_of_the_bonded_atoms_when_clean_eV": -2.06, "largest_move_of_a_slab_atom_Å": 0.27, "wavenumbers_cm-1": "26 37 46 74 96 114 129 148 200 215 266 295 345 357 493 808 818 821", "poses_and_their_eV_above_it_on_the_structures_mesh": [["Rh to 4 Rh and 2 Si; Cl to 1 Rh", 0.0], ["Rh to 4 Rh and 2 Si; Cl to 1 Rh", 0.02], ["Rh to 2 Rh and 2 Si; Cl to 1 Rh", 0.24], ["Rh to 2 Rh and 2 Si; Cl to 1 Si", 0.25]], "structure_Å": "Rh1 0.00 0.00 1.01; Cl2 -1.05 -1.86 2.05; F3 1.70 2.44 2.47; P4 0.52 1.40 2.59; F5 0.96 0.76 3.97; F6 -0.58 2.39 3.16; Si(s) -0.07 0.11 -1.47; Rh(s) -2.38 -0.18 -0.78; Rh(s) 2.00 1.23 -0.79; Rh(s) -0.65 2.32 -0.47; Rh(s) -0.35 -2.18 -0.51; Si(s) 1.86 -1.05 0.23"}, "run_times": ["a search for a fragment's poses with the learned potential PET-MAD (102 atoms): 679 s on 16 vCPUs (Intel Xeon).", "relaxations with a learned potential, and not DFT (102 atoms): 9 s on one shared H100.", "rev-vdW-DF2 relaxation of a slab, 6 runs (96 to 102 atoms): 34 to 588 s each on 16 vCPUs (AMD EPYC, Intel Xeon).", "rev-vdW-DF2 single point on a slab, with a search for lower electronic states, 3 runs (96 to 102 atoms): 30 to 228 s each on 16 vCPUs (AMD EPYC).", "r²SCAN+rVV10 single point on a slab, with a search for lower electronic states, 2 runs (96 to 102 atoms): 138 to 441 s each on 16 vCPUs (AMD EPYC, Intel Xeon).", "optB88-vdW single point on a slab, with a search for lower electronic states, 2 runs (96 to 102 atoms): 26 to 71 s each on 16 vCPUs (AMD EPYC, Intel Xeon).", "RPBE single point on a slab, with a search for lower electronic states, 2 runs (96 to 102 atoms): 19 to 32 s each on 16 vCPUs (AMD EPYC).", "rev-vdW-DF2 force constants of an adsorbate by finite differences in the DFT code (102 atoms): 624 s on 16 vCPUs (AMD EPYC)."]}